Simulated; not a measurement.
{"formula": "HfPdAg", "space_group": "C2/m", "property": "plasma frequency and Fermi velocity", "method": {"name": "r²SCAN", "program": "The DFT code and BoltzTraP2 26.3.1", "known_error": "In our tests on 28 metals, its plasma frequencies missed the measured ones by 13% in the median and were mostly too high, most of all in the magnets Fe and FeSn, at 1.7 and 2.6 times the measured."}, "notes": ["BoltzTraP2 interpolated the bands from 516 irreducible k-points. The sums over the Fermi surface are at 300 K, without spin–orbit coupling. The plasma frequency is Drude's, unscreened. All electrons are taken to have one mean free path λ, which isn't calculated. Correlations that make electrons heavier are left out."], "caution": "The crystal's structure or ground state is in some doubt; see the notes after the results.", "values": {"plasma_frequency_eV": 4.3, "rms_fermi_velocity_1e5_m_per_s": 6.19, "resistivity_times_mean_free_path_1e-16_ohm_m2": 17.1, "lowest_plasma_frequency_eV": 3.99, "highest_plasma_frequency_eV": 4.5, "resistivity_times_mean_free_path_along_best_axis_1e-16_ohm_m2": 15.8, "resistivity_times_mean_free_path_along_worst_axis_1e-16_ohm_m2": 19.8}, "structure": {"cell": {"a": 9.38, "b": 3.442, "c": 7.07, "beta": 112.23}, "sites": [["Hf", "4i", 0.0077, 0, 0.2706], ["Pd", "4i", 0.3359, 0, 0.4127], ["Ag", "4i", 0.3343, 0, 0.9215]], "relaxed_in": "r²SCAN", "starting_structure": "a calculated one from the Alexandria database"}, "ground_state": {"method": "r²SCAN", "program": "dft", "energy_above_hull_meV_per_atom": 6, "magnetic_order": "none"}, "notes_on_the_results": {"notes": ["The plasma frequency is 4.50 eV along b, 4.38 at 11° from the normal to the ab plane and 3.99 at 11° from a, with a root mean square of 4.30. On their own k-mesh, these sums have 0.32 states per eV and atom at the Fermi level.", "The resistivity times λ is 15.8 × 10⁻¹⁶ Ω m² along b, 16.3 at 3° from the normal to the ab plane and 19.8 at 3° from a, with a harmonic mean of 17.1.", "The remaining notes are on the crystal's structure and ground state.", "The crystal lies 6 meV per atom above another structure of this formula, one from OQMD in space group Cmcm."]}, "run_times": {"this_property": ["r²SCAN single point with band energies (6 atoms, 480 k-points, bands at 198 k-points): 52 s on 4 vCPUs (Intel Xeon).", "r²SCAN single point with band energies, 2 runs (6 atoms, 480 k-points): 13 s (bands at 320 k-points) and 16 s (bands at 516 k-points) on 16 vCPUs (Intel Xeon).", "BoltzTraP2, band interpolation and Boltzmann transport, 2 runs (6 atoms, 3 bands): 5 s (516 irreducible k-points) and 6 s (198 irreducible k-points) on 4 vCPUs (Intel Xeon).", "Together these used 12 vCPU-minutes."]}}